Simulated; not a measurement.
{"material": "HfC on ZnSe(001)", "family": "semiconductors under one contact", "design": {"semiconductor": "ZnSe", "face": "(001)", "contact": "HfC"}, "name": "HfC on ZnSe(001)", "semiconductor": "ZnSe", "semiconductor_face": "(001)", "contact": "HfC", "contact_structure": "rock salt", "contact_space_group": "Fm-3m", "spin": "none, so any magnetic order is left out", "terminating_element": null, "segregated_element": null, "method": "Periodic cells of alternating semiconductor and contact, each with two interfaces and its own orientation of the contact, which takes the strain. The learned potential PET-MAD chose each cell's endings and arrangement. Our DFT code then relaxed all but the semiconductor's middle in r²SCAN (PAW, 480 eV). A barrier joins r²SCAN's Fermi level to the bulk's HSE06 band edges through the electrostatic potential in that middle, with spin–orbit coupling in the valence edge. It and the interface energy are means of the cell's two interfaces. The interface energy is against the bulk semiconductor and the strained contact, whose strain energy is the learned potential's, at the chemical potentials given, which are in the middle of any range that is left free, and against the pure element for any added atoms. That with no reservoir has each cell at the potentials that favour it least, of those that the two crystals allow. A relaxation has settled once its forces are under 0.12 eV/Å and the next step promises under 0.03 eV, or once they are under 0.35 eV/Å and two steps have gained under 0.03 eV.", "check_against_measurements": {"summary": "The calculated electron barriers were compared with 84 published values, for cleanly laid metals and a few silicides on 16 semiconductors, and their difference between two semiconductors under one contact was 0.42 eV off (root mean square), or 0.38 eV without two partly finished cases. Diamond, SiC, GaN and ZnO were then set aside, as their barriers had been 0.6 to 1.2 eV off in separate checks of changing the contact, and on the other eleven it was 0.30 eV off, against 0.58 eV for predicting none, with barriers that were 0.16 eV too low on average, and nearly 0.4 eV on ZnS, ZnTe and CdTe. The difference between two contacts on one III–V crystal was worse than predicting none, and so was that between two nitrides or other such compounds on Si or Ge. On Ge, counting a later comparison, six of the seven contacts that were calculated under 0.35 eV measure 0.49 to 0.60. The ordered alloys, InAs, GaSb, AlSb, AlP, BP, BAs, BeTe, CdSe, the polar faces of CdS, compound contacts on any of these but Si and Ge, hole barriers, interface energies and the effect of changing the face are unchecked.", "properties": {"electron barrier": {"bar": "missed, with an error in a change of 0.42 eV, against a bar of 0.40 and 1.50 for predicting no change, once two partly finished cases are counted", "least_change_taken_as_resolved": "0.45 eV"}}, "failed": {"a barrier's change between two contacts on one III–V crystal": "an error in a change of 0.22 eV, against a bar of 0.40 and 0.17 for predicting no change", "a barrier's change between two nitrides or other such compounds on Si or Ge": "an error in a change of 0.36 eV, against a bar of 0.40 and 0.26 for predicting no change"}}, "notes": ["every interface is clean and at 0 K; the search lets the outer 3 to 4 Å of each crystal mix, which for a reactive metal can take up most or all of the contact, as that may be only 11 Å thick", "the search is short and can miss the lowest arrangement, and the barriers have no image lowering or band bending", "the k-mesh is shifted to leave out the zone's centre, so states at a band's very edge aren't sampled; a negative barrier means that the Fermi level lies in the band, and its size is rough", "VASP supplied the band edges' small steps from the k-mesh to the true extrema, and the spin–orbit shift"], "caution": "Some of these results are doubtful; see the notes after them.", "electron_barrier_eV": 0.67, "hole_barrier_eV": 1.62, "hse06_band_gap_eV": 2.29, "interface_energy_J_per_m2": -0.24, "interface_energy_with_no_reservoir_J_per_m2": 1.42, "values_are": "means over the cells", "cells_without_a_result": 0, "barrier_standard_error_eV": 0.14, "barrier_standard_error_is": "from the 0.14 eV by which such a contact's cells usually scatter", "chemical_potentials_against_the_elements_eV": {"Zn": -0.85, "Se": -0.85, "Hf": -1.14, "C": -1.14}, "cells": [{"contact_face": "(111)", "contact_strains_percent": [3.6, -0.3], "area_angstrom2": 48.2, "formula": "C25Hf30Se29Zn24", "electron_barrier_eV": 0.67, "hole_barrier_eV": 1.62, "interface_energy_J_per_m2": -0.24, "k_mesh": [6, 4, 1], "largest_force_eV_per_angstrom": 0.057, "relaxation_settled": true, "thickest_mixed_layer_angstrom": 0.0, "contact_atoms": 55, "contact_atoms_over_3.6_angstrom_from_the_semiconductors": 37, "structure_from_the_learned_potential": {"lattice_angstrom": [[4.007, 4.007, 0.0], [-8.015, 4.007, 0.0], [-3.149, -0.743, 39.974]], "species": ["Hf", "Hf", "Hf", "Hf", "Hf", "C", "C", "C", "C", "C", "Hf", "Hf", "Hf", "Hf", "Hf", "Se", "Se", "Se", "Se", "Zn", "Zn", "Zn", "Se", "Se", "Se", "Zn", "Zn", "Zn", "Se", "Se", "Se", "Zn", "Zn", "Zn", "Se", "Se", "Se", "Zn", "Zn", "Zn", "Se", "Se", "Se", "Zn", "Zn", "Zn", "Se", "Se", "Se", "Zn", "Zn", "Zn", "Se", "Se", "Se", "Zn", "Zn", "Zn", "Se", "Se", "Se", "Zn", "Zn", "Zn", "Se", "Se", "Se", "Se", "Hf", "Hf", "Hf", "Hf", "Hf", "C", "C", "C", "C", "C", "Hf", "Hf", "Hf", "Hf", "Hf", "C", "C", "C", "C", "C", "Hf", "Hf", "Hf", "Hf", "Hf", "C", "C", "C", "C", "C", "Hf", "Hf", "Hf", "Hf", "Hf", "C", "C", "C", "C", "C"], "cartesian_positions_angstrom": [[-6.654, 4.565, -16.068], [2.153, 3.763, -16.069], [-1.05, 2.968, -16.054], [-3.437, 5.371, -16.05], [-4.246, 2.172, -16.042], [-3.964, 7.23, -14.636], [0.815, 2.435, -14.635], [-2.398, 1.646, -14.616], [-4.773, 4.04, -14.607], [-1.565, 4.838, -14.589], [-0.514, 1.078, -13.497], [-5.324, 5.882, -13.488], [0.281, 4.299, -13.46], [-2.128, 6.728, -13.418], [-2.914, 3.51, -13.406], [-6.734, 4.634, -11.645], [-0.961, 2.886, -11.611], [-3.546, 5.426, -11.552], [-4.147, 2.072, -11.451], [2.103, 3.518, -11.227], [-2.016, 6.126, -9.686], [-2.238, 2.193, -9.62], [2.016, 3.999, -8.751], [-5.959, 4.16, -8.498], [-2.062, 4.132, -8.305], [-3.948, 8.001, -7.185], [0.068, 3.962, -7.126], [-4.139, 4.004, -6.945], [-4.03, 6.066, -5.654], [0.0, 1.979, -5.71], [0.024, 5.951, -5.66], [-2.004, 2.004, -4.25], [-2.004, 6.011, -4.25], [2.004, 2.004, -4.25], [-2.004, 4.007, -2.834], [-6.011, 4.007, -2.834], [2.004, 4.007, -2.834], [0.0, 0.0, -1.417], [0.0, 4.007, -1.417], [-4.007, 4.007, -1.417], [0.0, 2.004, 0.0], [0.0, 6.011, 0.0], [-4.007, 6.011, 0.0], [-2.004, 6.011, 1.417], [2.004, 2.004, 1.417], [-2.004, 2.004, 1.417], [-6.011, 4.007, 2.834], [2.004, 4.007, 2.834], [-2.004, 4.007, 2.834], [0.0, 4.007, 4.25], [-4.007, 4.007, 4.25], [-8.014, 4.007, 4.25], [0.061, 5.986, 5.661], [-4.064, 6.033, 5.655], [0.022, 2.002, 5.712], [-1.999, 6.144, 6.94], [-1.959, 1.937, 7.129], [-6.0, 5.952, 7.184], [-2.131, 4.069, 8.304], [-6.167, 3.953, 8.497], [2.007, 3.994, 8.755], [-0.197, 4.252, 9.624], [-4.125, 4.028, 9.687], [2.494, 3.92, 11.224], [-4.076, 2.147, 11.448], [-3.423, 5.554, 11.549], [-0.882, 2.964, 11.608], [-6.64, 4.734, 11.642], [-1.507, 4.921, 13.403], [-4.725, 4.135, 13.418], [-2.297, 1.726, 13.458], [-3.879, 7.33, 13.486], [0.926, 2.521, 13.495], [-2.836, 3.57, 14.586], [-2.038, 6.777, 14.605], [0.356, 4.402, 14.615], [-0.433, 1.188, 14.633], [-5.228, 5.967, 14.636], [-4.172, 2.247, 16.042], [-3.364, 5.446, 16.05], [-0.961, 3.058, 16.053], [2.251, 3.862, 16.068], [-6.565, 4.654, 16.069], [-2.307, 1.708, 17.314], [0.901, 2.511, 17.318], [-4.709, 4.109, 17.317], [-1.505, 4.913, 17.313], [-3.908, 7.315, 17.317], [-2.038, 6.782, 18.672], [-2.84, 3.575, 18.669], [-0.434, 1.176, 18.674], [-5.241, 5.984, 18.675], [0.366, 4.379, 18.67], [-4.181, 2.236, 19.987], [-0.976, 3.037, 19.986], [-6.585, 4.64, 19.987], [-3.379, 5.442, 19.987], [2.231, 3.84, 19.987], [-3.915, 7.31, 21.304], [-4.716, 4.104, 21.304], [-2.317, 1.697, 21.299], [0.891, 2.499, 21.301], [-1.514, 4.904, 21.302], [-2.05, 6.772, 22.659], [-2.852, 3.568, 22.658], [-0.444, 1.162, 22.656], [-5.253, 5.97, 22.656], [0.352, 4.367, 22.655]]}, "structure_relaxed_in_r2scan": {"lattice_angstrom": [[4.007, 4.007, 0.0], [-8.015, 4.007, 0.0], [-3.138, -0.736, 39.958]], "species": ["Hf", "Hf", "Hf", "Hf", "Hf", "C", "C", "C", "C", "C", "Hf", "Hf", "Hf", "Hf", "Hf", "Se", "Se", "Se", "Se", "Zn", "Zn", "Zn", "Se", "Se", "Se", "Zn", "Zn", "Zn", "Se", "Se", "Se", "Zn", "Zn", "Zn", "Se", "Se", "Se", "Zn", "Zn", "Zn", "Se", "Se", "Se", "Zn", "Zn", "Zn", "Se", "Se", "Se", "Zn", "Zn", "Zn", "Se", "Se", "Se", "Zn", "Zn", "Zn", "Se", "Se", "Se", "Zn", "Zn", "Zn", "Se", "Se", "Se", "Se", "Hf", "Hf", "Hf", "Hf", "Hf", "C", "C", "C", "C", "C", "Hf", "Hf", "Hf", "Hf", "Hf", "C", "C", "C", "C", "C", "Hf", "Hf", "Hf", "Hf", "Hf", "C", "C", "C", "C", "C", "Hf", "Hf", "Hf", "Hf", "Hf", "C", "C", "C", "C", "C"], "cartesian_positions_angstrom": [[-6.659, 4.559, -16.078], [2.153, 3.765, -16.071], [-1.051, 2.972, -16.063], [-3.454, 5.367, -16.06], [-4.256, 2.169, -16.052], [-3.964, 7.235, -14.625], [0.812, 2.436, -14.627], [-2.395, 1.648, -14.603], [-4.773, 4.05, -14.596], [-1.559, 4.839, -14.574], [-0.502, 1.091, -13.502], [-5.325, 5.88, -13.485], [0.286, 4.311, -13.461], [-2.15, 6.733, -13.432], [-2.91, 3.504, -13.417], [-6.744, 4.63, -11.63], [-0.949, 2.887, -11.611], [-3.555, 5.424, -11.548], [-4.136, 2.063, -11.435], [2.09, 3.482, -11.214], [-2.014, 6.135, -9.72], [-2.245, 2.197, -9.636], [2.017, 3.997, -8.739], [-5.955, 4.152, -8.485], [-2.067, 4.142, -8.307], [-3.948, 8.003, -7.183], [0.066, 3.962, -7.127], [-4.137, 4.002, -6.94], [-4.028, 6.066, -5.645], [0.002, 1.979, -5.7], [0.022, 5.95, -5.652], [-2.004, 2.004, -4.25], [-2.004, 6.011, -4.25], [2.004, 2.004, -4.25], [-2.004, 4.007, -2.834], [-6.011, 4.007, -2.834], [2.004, 4.007, -2.834], [0.0, 0.0, -1.417], [0.0, 4.007, -1.417], [-4.007, 4.007, -1.417], [0.0, 2.004, 0.0], [0.0, 6.011, 0.0], [-4.007, 6.011, 0.0], [-2.004, 6.011, 1.417], [2.004, 2.004, 1.417], [-2.004, 2.004, 1.417], [-6.011, 4.007, 2.834], [2.004, 4.007, 2.834], [-2.004, 4.007, 2.834], [0.0, 4.007, 4.25], [-4.007, 4.007, 4.25], [-8.014, 4.007, 4.25], [0.059, 5.989, 5.654], [-4.064, 6.032, 5.646], [0.024, 2.002, 5.701], [-2.0, 6.143, 6.941], [-1.959, 1.939, 7.128], [-6.001, 5.953, 7.184], [-2.141, 4.072, 8.308], [-6.157, 3.954, 8.488], [2.012, 3.997, 8.742], [-0.196, 4.25, 9.636], [-4.134, 4.022, 9.723], [2.529, 3.927, 11.218], [-4.072, 2.133, 11.442], [-3.423, 5.563, 11.548], [-0.882, 2.956, 11.612], [-6.639, 4.737, 11.636], [-1.502, 4.911, 13.421], [-4.731, 4.151, 13.432], [-2.307, 1.72, 13.463], [-3.881, 7.326, 13.491], [0.908, 2.507, 13.506], [-2.839, 3.56, 14.581], [-2.046, 6.778, 14.595], [0.355, 4.398, 14.606], [-0.432, 1.189, 14.631], [-5.233, 5.966, 14.63], [-4.171, 2.249, 16.054], [-3.364, 5.451, 16.065], [-0.968, 3.058, 16.069], [2.244, 3.855, 16.075], [-6.568, 4.65, 16.081], [-2.312, 1.71, 17.309], [0.9, 2.51, 17.314], [-4.708, 4.113, 17.304], [-1.504, 4.912, 17.304], [-3.907, 7.314, 17.314], [-2.037, 6.782, 18.677], [-2.84, 3.578, 18.676], [-0.434, 1.176, 18.676], [-5.242, 5.982, 18.675], [0.365, 4.382, 18.674], [-4.178, 2.239, 19.979], [-0.975, 3.04, 19.978], [-6.582, 4.643, 19.984], [-3.376, 5.445, 19.982], [2.235, 3.842, 19.984], [-3.913, 7.309, 21.286], [-4.716, 4.107, 21.289], [-2.315, 1.7, 21.285], [0.894, 2.5, 21.285], [-1.512, 4.907, 21.292], [-2.044, 6.776, 22.66], [-2.847, 3.576, 22.65], [-0.435, 1.167, 22.652], [-5.247, 5.975, 22.656], [0.358, 4.376, 22.649]]}}], "notes_on_the_results": {"notes": ["in cell 1 the two interfaces together are rich in the semiconductor's anions, as the search could choose among a face's endings and add atoms; a real contact with fewer to draw on could have another barrier", "a negative interface energy may mean that the two crystals gain by reacting, or may come from where a free chemical potential was put in its range. The barrier is that of the arrangements found, and another search could give a different one", "the search could add or remove atoms at the chemical potentials given, as if from a reservoir, and the interface energy includes what that gained; had the two crystals been their only source, with pure elements left over, the same cells would give 1.42 J/m², or less if those elements reacted in turn", "the calculated gap is 0.2 to 0.4 eV narrower than the measured one"]}, "run_times": ["structure search with the learned potential PET-MAD, 3 runs (108 to 185 atoms): 581 to 892 s each on 16 vCPUs (AMD EPYC).", "r²SCAN relaxation in our DFT code (108 atoms): 180 s on 16 vCPUs (AMD EPYC).", "r²SCAN single point in our DFT code (108 atoms): 2,174 s on 16 vCPUs (Intel Xeon)."]}